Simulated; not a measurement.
{"subject": "A step of wet etching: the Si–O bond of SiF₃–OGa(OH)₂(H₂O), attacked in water by F⁻, with 3 further water molecules", "context": "The cluster is a free molecule that stands for one site of a silicate of Ga, with no lattice to hold it. A metal starts with at most four neighbours here, fewer than it has in many solids, and so may react far more easily than its film. Its levels include its uptake of water, which is taken to be fast, so they aren't like for like with a nonmetal's. It can take up only the case's own few waters, which it shares with any second metal, so it may still have too few. The etchant is met in ammonium fluoride and buffered HF. Clusters and etchants are crossed systematically, so this needn't be a workable etch, and one step's rate isn't a film's etch rate.", "cluster_smiles": "[OH][Ga]([OH])(<-[OH2])[O:2][Si:1](F)(F)F", "etchant_smiles": "[F-:3]", "numbered_atoms": "1 is the centre, 2 leaves it, and 3 or an atom like it attacks. Protons on N, O, S and halogens are free to move, so the names are of the starting forms.", "total_charge": -1, "method": {"search": "A learned potential (OrbMol-v2), with a correction for the solvent that we fitted to DFT, searched at random for the complexes, intermediates and saddles, with protons passing directly or by way of the other molecules. It kept only paths on which the named etchant breaks the named bond, though a water may bind the centre too, and which leave the cluster's other bonds whole. So an attack by another of the molecules, on another bond or on a capping group may be faster. It also left out structures with a further bridge to a metal, which can be much lower. Most of that search ran on a quicker network that we taught to copy the potential, which then refined the lowest. A second search tried more of the waters on each metal, and other ways of sharing them and their protons, at the minima and saddles of the likelier paths, and a third did so again at those that then seemed to decide the barrier. DFT converged those that seemed clearly lower, and ωB97M-V chose among them. B3LYP-D4 binds each of a metal's ligands about 10 kJ/mol more weakly than ωB97M-V. That, and its liking for H₃O⁺, were then allowed for in choosing those forms, the paths and the side wells. All structures are closed shells, so no path by way of radicals, or of the solid's own electrons and holes, was searched.", "structures_and_vibrations": "B3LYP-D4 in PySCF, in a C-PCM continuum of water with SMD's radii (but at least 2 Å for metals), then converged the lowest candidates, followed each saddle downhill to both its ends by relaxations in short steps, and gave the vibrations, by differences of its forces. Its basis is def2-SVP on H to F, and def2-TZVP on heavier atoms without the main groups' f functions, with diffuse functions on N, chalcogens and halogens. Every structure, vibration and energy here is from DFT or beyond. ", "energies": "Final energies are single points by PySCF, in the def2-TZVPD basis with density fitting, in SMD's continuum of water at 25 °C, with SMD18's radii for Br and I and at least 2 Å for each metal. Elements past Kr have def2's scalar-relativistic core potentials, and there is no other relativity, no spin–orbit coupling and no counterpoise correction. The second continuum is C-PCM, with 1.2 times the van der Waals radii (1.32 Å for H, and at least 2.4 Å for metals) and no surface tensions. The values in a vacuum are on the same structures. There most ions with two or more negative charges don't bind their last electrons, which only the basis holds in. CCSD(T) is a composite estimate of its basis limit in a vacuum, with ωB97M-V's solvation energy added: Hartree–Fock in quadruple zeta, MP2's correlation extrapolated from triple and quadruple zeta (both by PySCF), and Psi4's DLPNO-CCSD(T) less its local MP2 in triple zeta, with its normal cut-offs, but for a tight one on pairs and looser ones on triples. The bases are jun-cc-pV(n+d)Z for H, B to F and Al to Cl, cc-pwCVnZ for the d block, and aug-cc-pwCVnZ less its highest diffuse shell for the heavier p block, with core potentials from Cu on. The d block's outer cores and the heavier p block's d shells are correlated, and other cores are frozen. On 14 small reactions of ours, the local approximation was 0.014 eV (0.6% of their mean size) from canonical CCSD(T) on average, and at most 0.04 eV (3%), and bound every complex a little too weakly.", "charges_and_bond_orders": "Charges, Wiberg's bond orders (both in intrinsic atomic orbitals) and frontier levels are ωB97M-V's in SMD. Atoms are numbered by their lines in that point's own structure, and angles are in degrees.", "free_energies": "A free energy adds to each method's energy the zero-point and thermal terms of a rigid rotor and harmonic oscillator, with Grimme's free-rotor entropy for soft modes, at 1 mol/L. Each state is the lowest arrangement that was found for it, with no symmetry number or entropy of conformers, so values are for one bond. Changes of conformer and of hydrogen bonds, the moves of protons away from an intermediate's centre or within the reactants' and products' complexes, and a metal's uptake of water are all taken to be fast.", "barriers_and_rates": "The barrier is the largest rise in free energy along the path, from the separate reactants, their complex, or any intermediate that is reached before that rise's top. B3LYP-D4, with estimated thermal terms, judges which minima off the path are so reached. But where such a minimum seemed deep enough to raise the barrier, and its way in lay within about 30 kJ/mol of that top, ωB97M-V at 25 °C settles it for all methods. Every method's barrier is along the path that is lowest by ωB97M-V, which needn't be its own lowest. Rates are Eyring's, with no tunnelling or recrossing. The continuum is that of pure water at 25 °C at every temperature, which is a rough stand-in for a hot or concentrated bath, and its own entropy is counted in the energy. Bringing molecules together costs a gas's entropy here, so a barrier from the separate reactants probably grows too fast with temperature, by roughly 15 kJ/mol in 100 K, and these rates give no reliable activation energy."}, "known_errors": "These calculations missed their check against measurements, in every method. On 31 measured rates of molecules in water, ωB97M-V's barriers are 13 kJ/mol (17%) off on average, which is over a hundredfold in rate. It orders 49 of 53 clearly different pairs of molecules' rates rightly, but its differences are about as far off as the measured ones are large. Against 19 etch rates of Si, Ge and their compounds, each taken as one site's barrier, it's 27 kJ/mol (30%) off, and orders only 16 of 21 clear pairs rightly, so it doesn't predict selectivities. Its 22 activation energies are 30 kJ/mol (51%) too low on average. No molecule tested an oxidation, fluoride's attack on Si, or any bond of Si or Ge but Si–O, and nothing tested HfO₂, ZrO₂, a low-k film or any III–V compound but AlN. For Si–O bonds, ωB97M-V's barriers are 13 kJ/mol (19%) too high on average for four methylsiloxanes with H₃O⁺ and OH⁻, but 30 (30%) too low against six etch rates of silica. In our own tests, three new searches in place of the one, with an earlier and less thorough way of following them up, moved 102 barriers by 4 kJ/mol (6%) on average, 13 of them by over 10, and by at most 26. Converging and vibrating the structures again in a triple-zeta basis on every atom moved 21 smaller cases' barriers by 1.2 kJ/mol (1.4%) on average, and by at most 4. The forces leave out the grid's response. Adding it, on a finer grid, moved 34 structures' free energies by 0.3 kJ/mol on average (0.4% of a typical barrier), and by at most 3.", "separate_reactants": {"about": "The zero of every level is the cluster alone at 1 mol/L, and the etchant together with its waters at 1 mol/L, each in the continuum. Its metal has taken up no more water there, so the other levels include any that it then binds.", "cluster": {"centre": "Si6", "centre's_charge": 2.12, "centre's_neighbours": [{"atoms": "Si6–O5", "group": "O(Ga), which leaves", "length_ang": 1.563, "bond_order": 0.9, "charge": -1.02, "hydrogen_bonds_accepted": 0}, {"atoms": "Si6–F7", "group": "F", "length_ang": 1.595, "bond_order": 0.64, "charge": -0.58, "hydrogen_bonds_accepted": 0, "angle_from_the_leaving_atom": 114}, {"atoms": "Si6–F8", "group": "F", "length_ang": 1.593, "bond_order": 0.65, "charge": -0.57, "hydrogen_bonds_accepted": 0, "angle_from_the_leaving_atom": 112}, {"atoms": "Si6–F9", "group": "F", "length_ang": 1.595, "bond_order": 0.64, "charge": -0.58, "hydrogen_bonds_accepted": 0, "angle_from_the_leaving_atom": 114}], "highest_filled_eV": -11.111, "lowest_empty_eV": 0.315, "imaginary_modes_counted_as_real_per_cm": ["37i"]}, "etchant_with_its_waters": {"molecules": "F⁻ + 3 H₂O", "highest_filled_eV": -11.043, "imaginary_modes_counted_as_real_per_cm": ["44i"]}}, "mechanism": "associative: the centre takes a new group, and the bond breaks afterwards", "lowest_path_found": [{"point": "the reactants' complex", "molecules": "GaSiH₄O₄F₃ + F⁻ + 3 H₂O", "free_energy_at_25_C_kJ_per_mol": {"ωB97M-V": -8.2, "PBE0-D3(BJ)": -16.2, "r²SCAN-D4": -21.8, "LC-ωPBE-D3(BJ)": -6.7, "ωB97M-V in C-PCM": -28.4}, "energy_without_thermal_terms_by_ωB97M-V_kJ_per_mol": -77.9, "centre": "Si6", "centre's_charge": 2.1, "centre's_neighbours": [{"atoms": "Si6–O5", "group": "O(Ga), which leaves", "length_ang": 1.561, "bond_order": 0.91, "charge": -1.02, "hydrogen_bonds_accepted": 0}, {"atoms": "Si6–F7", "group": "F", "length_ang": 1.597, "bond_order": 0.64, "charge": -0.58, "hydrogen_bonds_accepted": 0, "angle_from_the_leaving_atom": 112}, {"atoms": "Si6–F8", "group": "F", "length_ang": 1.595, "bond_order": 0.64, "charge": -0.58, "hydrogen_bonds_accepted": 0, "angle_from_the_leaving_atom": 115}, {"atoms": "Si6–F9", "group": "F", "length_ang": 1.596, "bond_order": 0.64, "charge": -0.58, "hydrogen_bonds_accepted": 0, "angle_from_the_leaving_atom": 115}]}, {"point": "saddle 1", "what": "Between the two ends of its descents, Si6–F10 forms.", "unstable_mode_per_cm": "86i", "that_mode_mostly_changes": ["Si6–F10"], "free_energy_at_25_C_kJ_per_mol": {"ωB97M-V": 4.9, "PBE0-D3(BJ)": 3.2, "r²SCAN-D4": -6.5, "LC-ωPBE-D3(BJ)": 11.3, "ωB97M-V in C-PCM": -11.3}, "energy_without_thermal_terms_by_ωB97M-V_kJ_per_mol": -75.2, "centre": "Si6", "centre's_charge": 2.07, "centre's_neighbours": [{"atoms": "Si6–O5", "group": "O(Ga), which leaves", "length_ang": 1.573, "bond_order": 0.88, "charge": -1.02, "hydrogen_bonds_accepted": 0}, {"atoms": "Si6–F7", "group": "F", "length_ang": 1.601, "bond_order": 0.63, "charge": -0.58, "hydrogen_bonds_accepted": 0, "angle_from_the_leaving_atom": 119}, {"atoms": "Si6–F8", "group": "F", "length_ang": 1.626, "bond_order": 0.6, "charge": -0.6, "hydrogen_bonds_accepted": 0, "angle_from_the_leaving_atom": 105}, {"atoms": "Si6–F9", "group": "F", "length_ang": 1.599, "bond_order": 0.63, "charge": -0.58, "hydrogen_bonds_accepted": 0, "angle_from_the_leaving_atom": 119}, {"atoms": "Si6–F10", "group": "F", "length_ang": 2.446, "bond_order": 0.14, "charge": -0.66, "hydrogen_bonds_accepted": 2, "angle_from_the_leaving_atom": 84}]}, {"point": "intermediate 1", "what": "an adduct", "molecules": "GaSiH₄O₄F₄⁻ + 3 H₂O", "free_energy_at_25_C_kJ_per_mol": {"ωB97M-V": -33.9, "PBE0-D3(BJ)": -31.9, "r²SCAN-D4": -41.6, "LC-ωPBE-D3(BJ)": -28.4, "ωB97M-V in C-PCM": -44.9}, "energy_without_thermal_terms_by_ωB97M-V_kJ_per_mol": -117.3, "centre": "Si6", "centre's_charge": 2.03, "centre's_neighbours": [{"atoms": "Si6–O5", "group": "O(Ga), which leaves", "length_ang": 1.629, "bond_order": 0.76, "charge": -1.01, "hydrogen_bonds_accepted": 1}, {"atoms": "Si6–F7", "group": "F", "length_ang": 1.64, "bond_order": 0.59, "charge": -0.6, "hydrogen_bonds_accepted": 0, "angle_from_the_leaving_atom": 121}, {"atoms": "Si6–F8", "group": "F", "length_ang": 1.642, "bond_order": 0.59, "charge": -0.61, "hydrogen_bonds_accepted": 0, "angle_from_the_leaving_atom": 121}, {"atoms": "Si6–F9", "group": "F", "length_ang": 1.748, "bond_order": 0.46, "charge": -0.61, "hydrogen_bonds_accepted": 1, "angle_from_the_leaving_atom": 93}, {"atoms": "Si6–F10", "group": "F", "length_ang": 1.693, "bond_order": 0.52, "charge": -0.65, "hydrogen_bonds_accepted": 0, "angle_from_the_leaving_atom": 93}]}, {"point": "saddle 2", "what": "Between the two ends of its descents, H23 moves from O13 to O5.", "unstable_mode_per_cm": "552i", "that_mode_mostly_changes": ["O13–H23", "O5–H23"], "free_energy_at_25_C_kJ_per_mol": {"ωB97M-V": -19.7, "PBE0-D3(BJ)": -24.3, "r²SCAN-D4": -36.6, "LC-ωPBE-D3(BJ)": -16.4, "ωB97M-V in C-PCM": -37.8}, "energy_without_thermal_terms_by_ωB97M-V_kJ_per_mol": -96.3, "centre": "Si6", "centre's_charge": 2.06, "centre's_neighbours": [{"atoms": "Si6–O5", "group": "OH(Ga), which leaves", "length_ang": 1.669, "bond_order": 0.66, "charge": -0.91, "hydrogen_bonds_accepted": 0}, {"atoms": "Si6–F7", "group": "F", "length_ang": 1.685, "bond_order": 0.53, "charge": -0.64, "hydrogen_bonds_accepted": 0, "angle_from_the_leaving_atom": 91}, {"atoms": "Si6–F8", "group": "F", "length_ang": 1.637, "bond_order": 0.6, "charge": -0.6, "hydrogen_bonds_accepted": 0, "angle_from_the_leaving_atom": 121}, {"atoms": "Si6–F9", "group": "F", "length_ang": 1.635, "bond_order": 0.6, "charge": -0.6, "hydrogen_bonds_accepted": 0, "angle_from_the_leaving_atom": 121}, {"atoms": "Si6–F10", "group": "F", "length_ang": 1.7, "bond_order": 0.5, "charge": -0.62, "hydrogen_bonds_accepted": 0, "angle_from_the_leaving_atom": 91}], "other_changing_bonds": [{"atoms": "O5–H23", "length_ang": 1.178, "bond_order": 0.44}, {"atoms": "O13–H23", "length_ang": 1.246, "bond_order": 0.39}]}, {"point": "intermediate 2", "what": "an adduct", "molecules": "GaSiH₄O₄F₄⁻ + 3 H₂O", "free_energy_at_25_C_kJ_per_mol": {"ωB97M-V": -27.9, "PBE0-D3(BJ)": -27.1, "r²SCAN-D4": -38.6, "LC-ωPBE-D3(BJ)": -22.2, "ωB97M-V in C-PCM": -44.7}, "energy_without_thermal_terms_by_ωB97M-V_kJ_per_mol": -111.5, "centre": "Si6", "centre's_charge": 2.07, "centre's_neighbours": [{"atoms": "Si6–O5", "group": "OH(Ga), which leaves", "length_ang": 1.689, "bond_order": 0.62, "charge": -0.85, "hydrogen_bonds_accepted": 0}, {"atoms": "Si6–F7", "group": "F", "length_ang": 1.69, "bond_order": 0.51, "charge": -0.61, "hydrogen_bonds_accepted": 0, "angle_from_the_leaving_atom": 88}, {"atoms": "Si6–F8", "group": "F", "length_ang": 1.676, "bond_order": 0.54, "charge": -0.64, "hydrogen_bonds_accepted": 0, "angle_from_the_leaving_atom": 90}, {"atoms": "Si6–F9", "group": "F", "length_ang": 1.63, "bond_order": 0.6, "charge": -0.6, "hydrogen_bonds_accepted": 0, "angle_from_the_leaving_atom": 122}, {"atoms": "Si6–F10", "group": "F", "length_ang": 1.629, "bond_order": 0.61, "charge": -0.6, "hydrogen_bonds_accepted": 0, "angle_from_the_leaving_atom": 121}]}, {"point": "saddle 3", "what": "Between the two ends of its descents, Si6–O13 forms.", "unstable_mode_per_cm": "80i", "that_mode_mostly_changes": ["Si6–O13"], "free_energy_at_25_C_kJ_per_mol": {"ωB97M-V": -10.7, "PBE0-D3(BJ)": -4.9, "r²SCAN-D4": -18.5, "LC-ωPBE-D3(BJ)": -1.0, "ωB97M-V in C-PCM": -32.3}, "energy_without_thermal_terms_by_ωB97M-V_kJ_per_mol": -95.7, "centre": "Si6", "centre's_charge": 2.05, "centre's_neighbours": [{"atoms": "Si6–O5", "group": "OH(Ga), which leaves", "length_ang": 1.713, "bond_order": 0.58, "charge": -0.84, "hydrogen_bonds_accepted": 0}, {"atoms": "Si6–F7", "group": "F", "length_ang": 1.679, "bond_order": 0.52, "charge": -0.61, "hydrogen_bonds_accepted": 0, "angle_from_the_leaving_atom": 86}, {"atoms": "Si6–F8", "group": "F", "length_ang": 1.67, "bond_order": 0.55, "charge": -0.63, "hydrogen_bonds_accepted": 0, "angle_from_the_leaving_atom": 88}, {"atoms": "Si6–F9", "group": "F", "length_ang": 1.643, "bond_order": 0.59, "charge": -0.6, "hydrogen_bonds_accepted": 0, "angle_from_the_leaving_atom": 146}, {"atoms": "Si6–F10", "group": "F", "length_ang": 1.627, "bond_order": 0.59, "charge": -0.6, "hydrogen_bonds_accepted": 0, "angle_from_the_leaving_atom": 108}, {"atoms": "Si6–O13", "group": "OH₂", "length_ang": 2.961, "bond_order": 0.06, "charge": -0.76, "hydrogen_bonds_accepted": 1, "angle_from_the_leaving_atom": 72}]}, {"point": "intermediate 3", "what": "an adduct", "molecules": "GaSiH₆O₅F₄⁻ + 2 H₂O", "free_energy_at_25_C_kJ_per_mol": {"ωB97M-V": -38.1, "PBE0-D3(BJ)": -28.9, "r²SCAN-D4": -44.3, "LC-ωPBE-D3(BJ)": -30.3, "ωB97M-V in C-PCM": -57.8}, "energy_without_thermal_terms_by_ωB97M-V_kJ_per_mol": -132.1, "centre": "Si6", "centre's_charge": 1.99, "centre's_neighbours": [{"atoms": "Si6–O5", "group": "OH(Ga), which leaves", "length_ang": 1.82, "bond_order": 0.46, "charge": -0.83, "hydrogen_bonds_accepted": 0}, {"atoms": "Si6–F7", "group": "F", "length_ang": 1.683, "bond_order": 0.52, "charge": -0.64, "hydrogen_bonds_accepted": 0, "angle_from_the_leaving_atom": 89}, {"atoms": "Si6–F8", "group": "F", "length_ang": 1.687, "bond_order": 0.5, "charge": -0.62, "hydrogen_bonds_accepted": 0, "angle_from_the_leaving_atom": 87}, {"atoms": "Si6–F9", "group": "F", "length_ang": 1.68, "bond_order": 0.53, "charge": -0.64, "hydrogen_bonds_accepted": 0, "angle_from_the_leaving_atom": 176}, {"atoms": "Si6–F10", "group": "F", "length_ang": 1.679, "bond_order": 0.53, "charge": -0.64, "hydrogen_bonds_accepted": 0, "angle_from_the_leaving_atom": 91}, {"atoms": "Si6–O12", "group": "OH₂", "length_ang": 1.897, "bond_order": 0.4, "charge": -0.72, "hydrogen_bonds_accepted": 0, "angle_from_the_leaving_atom": 88}]}, {"point": "saddle 4", "what": "Between the two ends of its descents, H20 moves from O13 to O12.", "unstable_mode_per_cm": "260i", "that_mode_mostly_changes": ["O13–H20", "O12–H20"], "free_energy_at_25_C_kJ_per_mol": {"ωB97M-V": -26.7, "PBE0-D3(BJ)": -22.2, "r²SCAN-D4": -37.5, "LC-ωPBE-D3(BJ)": -24.6, "ωB97M-V in C-PCM": -39.6}, "energy_without_thermal_terms_by_ωB97M-V_kJ_per_mol": -99.4, "centre": "Si6", "centre's_charge": 1.98, "centre's_neighbours": [{"atoms": "Si6–O5", "group": "OH(Ga), which leaves", "length_ang": 1.848, "bond_order": 0.43, "charge": -0.82, "hydrogen_bonds_accepted": 0}, {"atoms": "Si6–F7", "group": "F", "length_ang": 1.695, "bond_order": 0.49, "charge": -0.62, "hydrogen_bonds_accepted": 1, "angle_from_the_leaving_atom": 87}, {"atoms": "Si6–F8", "group": "F", "length_ang": 1.696, "bond_order": 0.51, "charge": -0.65, "hydrogen_bonds_accepted": 0, "angle_from_the_leaving_atom": 88}, {"atoms": "Si6–F9", "group": "F", "length_ang": 1.696, "bond_order": 0.52, "charge": -0.65, "hydrogen_bonds_accepted": 0, "angle_from_the_leaving_atom": 89}, {"atoms": "Si6–F10", "group": "F", "length_ang": 1.69, "bond_order": 0.52, "charge": -0.65, "hydrogen_bonds_accepted": 0, "angle_from_the_leaving_atom": 179}, {"atoms": "Si6–O13", "group": "OH", "length_ang": 1.798, "bond_order": 0.49, "charge": -0.81, "hydrogen_bonds_accepted": 1, "angle_from_the_leaving_atom": 90}], "other_changing_bonds": [{"atoms": "O12–H20", "length_ang": 1.141, "bond_order": 0.49}, {"atoms": "O13–H20", "length_ang": 1.282, "bond_order": 0.35}]}, {"point": "intermediate 4", "what": "an adduct", "molecules": "GaSiH₆O₅F₄⁻ + 2 H₂O", "free_energy_at_25_C_kJ_per_mol": {"ωB97M-V": -28.6, "PBE0-D3(BJ)": -24.3, "r²SCAN-D4": -36.7, "LC-ωPBE-D3(BJ)": -23.8, "ωB97M-V in C-PCM": -41.8}, "energy_without_thermal_terms_by_ωB97M-V_kJ_per_mol": -120.2, "centre": "Si6", "centre's_charge": 1.98, "centre's_neighbours": [{"atoms": "Si6–O5", "group": "OH(Ga), which leaves", "length_ang": 1.886, "bond_order": 0.41, "charge": -0.81, "hydrogen_bonds_accepted": 0}, {"atoms": "Si6–F7", "group": "F", "length_ang": 1.712, "bond_order": 0.48, "charge": -0.62, "hydrogen_bonds_accepted": 1, "angle_from_the_leaving_atom": 89}, {"atoms": "Si6–F8", "group": "F", "length_ang": 1.701, "bond_order": 0.51, "charge": -0.65, "hydrogen_bonds_accepted": 0, "angle_from_the_leaving_atom": 89}, {"atoms": "Si6–F9", "group": "F", "length_ang": 1.69, "bond_order": 0.52, "charge": -0.65, "hydrogen_bonds_accepted": 0, "angle_from_the_leaving_atom": 177}, {"atoms": "Si6–F10", "group": "F", "length_ang": 1.7, "bond_order": 0.51, "charge": -0.65, "hydrogen_bonds_accepted": 0, "angle_from_the_leaving_atom": 85}, {"atoms": "Si6–O13", "group": "OH", "length_ang": 1.759, "bond_order": 0.54, "charge": -0.87, "hydrogen_bonds_accepted": 1, "angle_from_the_leaving_atom": 89}]}, {"point": "saddle 5", "what": "Between the two ends of its descents, Si6–O5 breaks.", "unstable_mode_per_cm": "85i", "that_mode_mostly_changes": ["O5–Si6"], "free_energy_at_25_C_kJ_per_mol": {"ωB97M-V": -6.3, "PBE0-D3(BJ)": -3.0, "r²SCAN-D4": -14.8, "LC-ωPBE-D3(BJ)": 2.2, "ωB97M-V in C-PCM": -20.8}, "energy_without_thermal_terms_by_ωB97M-V_kJ_per_mol": -91.6, "centre": "Si6", "centre's_charge": 2.04, "centre's_neighbours": [{"atoms": "Si6–O5", "group": "OH(Ga), which leaves", "length_ang": 2.911, "bond_order": 0.06, "charge": -0.91, "hydrogen_bonds_accepted": 0}, {"atoms": "Si6–F7", "group": "F", "length_ang": 1.691, "bond_order": 0.51, "charge": -0.61, "hydrogen_bonds_accepted": 1, "angle_from_the_leaving_atom": 88}, {"atoms": "Si6–F8", "group": "F", "length_ang": 1.683, "bond_order": 0.53, "charge": -0.64, "hydrogen_bonds_accepted": 0, "angle_from_the_leaving_atom": 83}, {"atoms": "Si6–F9", "group": "F", "length_ang": 1.634, "bond_order": 0.58, "charge": -0.61, "hydrogen_bonds_accepted": 0, "angle_from_the_leaving_atom": 175}, {"atoms": "Si6–F10", "group": "F", "length_ang": 1.649, "bond_order": 0.58, "charge": -0.61, "hydrogen_bonds_accepted": 0, "angle_from_the_leaving_atom": 71}, {"atoms": "Si6–O13", "group": "OH", "length_ang": 1.692, "bond_order": 0.65, "charge": -0.87, "hydrogen_bonds_accepted": 1, "angle_from_the_leaving_atom": 76}]}, {"point": "the products' complex", "molecules": "SiHOF₄⁻ + GaH₅O₄ + 2 H₂O", "free_energy_at_25_C_kJ_per_mol": {"ωB97M-V": -20.9, "PBE0-D3(BJ)": -20.5, "r²SCAN-D4": -29.6, "LC-ωPBE-D3(BJ)": -14.5, "ωB97M-V in C-PCM": -31.3}, "energy_without_thermal_terms_by_ωB97M-V_kJ_per_mol": -106.5, "centre": "Si6", "centre's_charge": 2.04, "centre's_neighbours": [{"atoms": "Si6–O5", "group": "OH(Ga), which leaves", "length_ang": 4.278, "bond_order": 0, "charge": -0.95, "hydrogen_bonds_accepted": 0}, {"atoms": "Si6–F7", "group": "F", "length_ang": 1.637, "bond_order": 0.6, "charge": -0.6, "hydrogen_bonds_accepted": 0}, {"atoms": "Si6–F8", "group": "F", "length_ang": 1.655, "bond_order": 0.56, "charge": -0.59, "hydrogen_bonds_accepted": 1}, {"atoms": "Si6–F9", "group": "F", "length_ang": 1.708, "bond_order": 0.5, "charge": -0.62, "hydrogen_bonds_accepted": 1}, {"atoms": "Si6–F10", "group": "F", "length_ang": 1.686, "bond_order": 0.53, "charge": -0.65, "hydrogen_bonds_accepted": 0}, {"atoms": "Si6–O13", "group": "OH", "length_ang": 1.649, "bond_order": 0.73, "charge": -0.91, "hydrogen_bonds_accepted": 1}]}], "barrier": {"at_25_C_kJ_per_mol": {"ωB97M-V": 31.8, "PBE0-D3(BJ)": 28.9, "r²SCAN-D4": 29.6, "LC-ωPBE-D3(BJ)": 32.4, "ωB97M-V in C-PCM": 36.9}, "range_over_the_methods_kJ_per_mol": 8.0, "that_range_as_percent_of_ωB97M-V's_barrier": 25, "by_ωB97M-V_it_runs": "from intermediate 3 to saddle 5", "its_parts_by_ωB97M-V_kJ_per_mol": {"energy_in_a_vacuum": -5.8, "the_continuum": 46.3, "zero_point_energy": -4.6, "thermal_enthalpy": 0.7, "minus_T_times_entropy": -4.8}, "the_same_rise_by_the_structures'_B3LYP-D4_kJ_per_mol": 26.0}, "rates": [{"celsius": 25, "barrier_by_ωB97M-V_kJ_per_mol": 31.8, "log10_of_the_rate_per_second_with_1_mol_per_L_of_etchant": {"ωB97M-V": 7.2, "PBE0-D3(BJ)": 7.7, "r²SCAN-D4": 7.6, "LC-ωPBE-D3(BJ)": 7.1, "ωB97M-V in C-PCM": 6.3}}, {"celsius": 80, "barrier_by_ωB97M-V_kJ_per_mol": 31.4, "log10_of_the_rate_per_second_with_1_mol_per_L_of_etchant": {"ωB97M-V": 8.2, "PBE0-D3(BJ)": 8.5, "r²SCAN-D4": 8.6, "LC-ωPBE-D3(BJ)": 8.1, "ωB97M-V in C-PCM": 7.5}}], "another_path": {"mechanism": "associative: the centre takes a new group, and the bond breaks afterwards", "points": ["the reactants' complex", "saddle 1", "intermediate 1", "saddle 2", "intermediate 2", "saddle 3", "intermediate 3", {"point": "saddle 6", "what": "Between the two ends of its descents, Si6–O5 breaks and H22 moves from O13 to O1.", "unstable_mode_per_cm": "72i", "that_mode_mostly_changes": ["O5–Si6"], "free_energy_at_25_C_kJ_per_mol": {"ωB97M-V": 0.3, "PBE0-D3(BJ)": 5.8, "r²SCAN-D4": -7.7, "LC-ωPBE-D3(BJ)": 8.6, "ωB97M-V in C-PCM": -14.8}, "energy_without_thermal_terms_by_ωB97M-V_kJ_per_mol": -83.4, "centre": "Si6", "centre's_charge": 2.03, "centre's_neighbours": [{"atoms": "Si6–O5", "group": "OH(Ga), which leaves", "length_ang": 2.841, "bond_order": 0.07, "charge": -0.86, "hydrogen_bonds_accepted": 1}, {"atoms": "Si6–F7", "group": "F", "length_ang": 1.657, "bond_order": 0.57, "charge": -0.61, "hydrogen_bonds_accepted": 0, "angle_from_the_leaving_atom": 72}, {"atoms": "Si6–F8", "group": "F", "length_ang": 1.69, "bond_order": 0.51, "charge": -0.62, "hydrogen_bonds_accepted": 1, "angle_from_the_leaving_atom": 84}, {"atoms": "Si6–F9", "group": "F", "length_ang": 1.682, "bond_order": 0.54, "charge": -0.64, "hydrogen_bonds_accepted": 0, "angle_from_the_leaving_atom": 86}, {"atoms": "Si6–F10", "group": "F", "length_ang": 1.636, "bond_order": 0.58, "charge": -0.61, "hydrogen_bonds_accepted": 0, "angle_from_the_leaving_atom": 175}, {"atoms": "Si6–O13", "group": "OH", "length_ang": 1.691, "bond_order": 0.66, "charge": -0.87, "hydrogen_bonds_accepted": 1, "angle_from_the_leaving_atom": 77}], "other_changing_bonds": [{"atoms": "O1–H22", "length_ang": 1.032, "bond_order": 0.64}, {"atoms": "O13–H22", "length_ang": 1.512, "bond_order": 0.18}]}, "the products' complex"], "barrier_at_25_C_kJ_per_mol": {"ωB97M-V": 38.4, "PBE0-D3(BJ)": 37.7, "r²SCAN-D4": 36.7, "LC-ωPBE-D3(BJ)": 38.9, "ωB97M-V in C-PCM": 43.0}}, "net_reaction": {"about": "That bond's reaction with the neutral reagent, between separate molecules in the continuum with no explicit water, each at 1 mol/L but for water, which is pure. Against eight measured equilibria, ωB97M-V's net reactions are 28 kJ/mol (109%) too favourable for the four in which HF replaces a borate's OH, and 6 (47%) off on average for the rest. Against the NBS tables (Wagman et al., J. Phys. Chem. Ref. Data 11, Suppl. 2, 1982), ωB97M-V in SMD hydrates a lone HF 14 kJ/mol (43%) too weakly, and a water 4 kJ/mol (16%) too strongly, which by itself makes the side with HF too high.", "smiles": "F + [OH][Ga]([OH])(<-[OH2])[O][Si](F)(F)F >> F[Si](F)(F)F + [OH][Ga]([OH])([OH])<-[OH2]", "free_energy_at_25_C_kJ_per_mol": {"ωB97M-V": 9.2, "PBE0-D3(BJ)": 10.5, "r²SCAN-D4": 5.5, "LC-ωPBE-D3(BJ)": 13.4, "CCSD(T)": 6.3, "ωB97M-V in C-PCM": 11.6}, "energy_without_thermal_terms_by_ωB97M-V_kJ_per_mol": 22.5}, "starts_in_the_search": 10262, "series": ["SiF₃ bound to a metal through O, in which what changes is the group that leaves", "SiF₃–OGa(OH)₂(H₂O) with each etchant"], "structures_ang": {"the separate cluster": ["O 0.920 -0.813 -2.324", "Ga 0.415 -0.753 -0.580", "O 0.154 -2.187 0.510", "O 1.891 0.256 0.331", "O -1.011 0.410 -0.440", "Si -1.889 1.245 0.548", "F -1.050 2.077 1.620", "F -2.788 2.316 -0.216", "F -2.912 0.373 1.407", "H 1.572 -1.511 -2.487", "H 0.794 -2.894 0.337", "H 2.080 1.150 -0.006", "H 1.824 0.331 1.300"], "the reactants' complex": ["O 1.734 1.515 0.501", "Ga 0.680 0.015 0.307", "O -0.180 -0.623 1.813", "O -0.491 0.380 -1.127", "O 1.681 -1.427 -0.311", "Si 1.745 -2.985 -0.391", "F 3.193 -3.494 -0.830", "F 0.749 -3.635 -1.455", "F 1.443 -3.739 0.982", "F -1.952 -1.367 -1.713", "O -1.771 -2.622 0.685", "O -1.758 2.720 -0.808", "O 0.380 3.832 0.442", "H 2.306 1.456 1.282", "H -0.690 0.070 2.259", "H -1.215 -0.468 -1.423", "H -1.006 1.229 -1.020", "H -1.879 -2.227 -0.209", "H -1.256 -1.941 1.175", "H -2.481 2.658 -0.165", "H -1.033 3.209 -0.338", "H 0.869 4.443 -0.129", "H 0.932 3.002 0.474"], "saddle 1": ["O 1.251 0.725 1.787", "Ga 0.332 -0.828 1.417", "O 0.084 -1.864 2.907", "O -1.360 -0.461 0.571", "O 1.221 -1.675 0.032", "Si 1.072 -2.513 -1.292", "F -0.160 -3.524 -1.440", "F 2.282 -3.597 -1.245", "F 1.429 -1.820 -2.688", "F -0.830 -1.033 -1.712", "O 0.311 1.293 -2.387", "O -2.098 2.077 0.671", "O 0.488 2.639 0.098", "H 1.154 0.997 2.713", "H -0.493 -2.620 2.719", "H -1.222 -0.688 -0.450", "H -1.680 0.491 0.629", "H 0.398 1.775 -1.539", "H -0.097 0.427 -2.147", "H -2.685 2.295 -0.070", "H -1.215 2.455 0.428", "H 0.968 3.468 0.240", "H 0.849 1.983 0.761"], "intermediate 1": ["O 1.823 1.677 1.749", "Ga 1.454 0.643 0.279", "O 2.931 0.509 -0.797", "O 1.101 -1.155 0.981", "O -0.135 1.135 -0.533", "Si -0.753 0.790 -2.000", "F -0.355 1.680 -3.319", "F -1.743 -0.503 -2.207", "F 0.572 -0.268 -2.422", "F -2.114 1.769 -1.767", "O -1.025 -0.996 2.495", "O 0.769 -2.662 -1.160", "O -1.810 1.435 1.575", "H 1.016 1.900 2.235", "H 2.648 0.206 -1.674", "H 0.289 -1.159 1.585", "H 0.938 -1.815 0.239", "H -1.376 -0.103 2.234", "H -0.798 -0.921 3.435", "H 0.642 -1.892 -1.755", "H -0.067 -3.153 -1.198", "H -1.274 1.406 0.740", "H -2.734 1.475 1.286"], "saddle 2": ["O -0.313 2.632 1.787", "Ga 0.302 1.305 0.670", "O 0.635 2.073 -0.991", "O 1.773 0.308 1.216", "O -0.967 -0.115 0.410", "Si -1.992 -0.807 1.531", "F -2.644 -1.827 0.359", "F -1.532 -2.117 2.398", "F -3.475 -0.175 1.802", "F -1.370 0.187 2.761", "O 0.193 0.639 -3.177", "O 2.125 -1.808 -0.393", "O -0.251 -1.382 -1.521", "H -0.779 2.217 2.529", "H 0.214 2.943 -1.063", "H 0.394 1.234 -2.396", "H 2.568 0.852 1.322", "H -0.078 -0.702 -2.237", "H 1.022 0.579 -3.676", "H 2.050 -1.044 0.245", "H 2.163 -2.603 0.160", "H 0.655 -1.650 -1.185", "H -0.694 -0.738 -0.551"], "intermediate 2": ["O 0.240 2.294 -0.145", "Ga 0.911 0.856 -1.093", "O 1.137 0.975 -2.910", "O 2.479 0.413 -0.225", "O -0.335 -0.619 -0.722", "Si -1.973 -0.646 -1.136", "F -1.705 0.734 -2.074", "F -2.197 -2.013 -0.192", "F -3.087 0.163 -0.263", "F -2.497 -1.446 -2.455", "O 1.748 -0.279 2.311", "O 0.626 -2.304 0.943", "O -0.526 1.352 2.275", "H -0.472 2.746 -0.622", "H 0.274 1.029 -3.347", "H 2.948 -0.314 -0.660", "H -0.317 1.727 1.378", "H 2.119 0.006 1.437", "H 0.947 0.287 2.410", "H 1.042 -1.659 1.581", "H -0.071 -2.757 1.441", "H -1.301 0.789 2.133", "H 0.011 -1.335 -0.066"], "saddle 3": ["O 0.235 2.197 -0.337", "Ga 1.062 0.801 -1.235", "O 1.234 0.922 -3.057", "O 2.650 0.341 -0.398", "O -0.066 -0.723 -0.777", "Si -1.740 -0.948 -1.059", "F -1.674 0.467 -1.959", "F -1.727 -2.153 0.097", "F -3.266 -0.549 -0.599", "F -1.907 -1.940 -2.337", "O 1.482 -1.765 1.026", "O 0.056 -0.557 3.026", "O -1.449 0.863 1.265", "H 0.881 2.750 0.128", "H 0.373 1.056 -3.479", "H 3.318 0.034 -1.029", "H -0.859 1.465 0.736", "H 2.115 -1.088 0.691", "H 1.065 -1.354 1.824", "H -0.515 0.011 2.447", "H 0.549 0.063 3.584", "H -2.217 1.396 1.520", "H 0.400 -1.289 -0.078"], "intermediate 3": ["O 2.428 0.382 -1.113", "Ga 0.787 -0.363 -1.560", "O 0.463 -0.341 -3.363", "O 0.651 -1.990 -0.657", "O -0.454 0.747 -0.578", "Si -2.085 0.192 0.008", "F -1.896 1.178 1.358", "F -2.088 -0.875 -1.298", "F -3.538 -0.421 0.587", "F -2.857 1.398 -0.869", "O 0.465 -0.205 2.814", "O -1.189 -1.170 0.977", "O 1.565 1.645 1.111", "H 2.751 0.987 -1.798", "H -0.434 -0.651 -3.563", "H 0.423 -2.723 -1.250", "H 0.038 1.293 0.075", "H 1.132 -0.863 3.062", "H 0.950 0.467 2.276", "H -0.522 -1.649 0.380", "H -0.627 -0.817 1.732", "H 1.956 2.505 1.322", "H 2.081 1.274 0.346"], "saddle 4": ["O 1.108 -1.251 2.288", "Ga 1.634 -1.201 0.525", "O 0.473 -2.182 -0.564", "O 3.348 -1.797 0.206", "O 1.518 0.617 -0.083", "Si 0.298 1.943 0.327", "F -0.591 0.746 1.135", "F 1.251 3.008 -0.587", "F 1.184 2.289 1.731", "F -0.819 3.149 0.720", "O -3.522 -1.066 0.046", "O -1.390 -0.735 -1.538", "O -0.640 1.536 -1.153", "H 0.404 -0.591 2.398", "H -0.651 -1.351 -1.170", "H -2.193 -0.868 -0.957", "H 0.947 -2.656 -1.264", "H -4.128 -0.311 -0.026", "H -3.229 -1.054 0.971", "H -1.031 0.334 -1.368", "H 3.979 -1.425 0.840", "H -0.269 1.919 -1.960", "H 2.319 0.948 -0.516"], "intermediate 4": ["O 0.947 1.032 0.936", "Ga 1.523 -0.539 -0.013", "O 1.729 -0.238 -1.812", "O 2.977 -1.297 0.789", "O -0.065 -1.560 0.164", "Si -1.797 -1.273 0.854", "F -2.061 -0.126 -0.390", "F -1.455 -2.405 2.076", "F -3.381 -1.084 1.413", "F -2.267 -2.527 -0.193", "O 0.315 3.006 -0.660", "O -0.595 1.101 -2.368", "O -1.166 0.033 1.848", "H 0.754 1.831 0.344", "H 2.575 0.181 -2.033", "H 2.849 -1.395 1.745", "H 0.050 0.745 1.376", "H 1.081 3.455 -1.050", "H -0.049 2.427 -1.383", "H -1.164 0.639 -1.718", "H 0.264 0.614 -2.308", "H -1.007 -0.254 2.758", "H -0.056 -2.365 -0.376"], "saddle 5": ["O 0.972 0.871 0.871", "Ga 1.729 -0.693 -0.036", "O 1.738 -0.402 -1.862", "O 3.451 -0.857 0.592", "O 0.491 -1.957 0.468", "Si -2.233 -1.053 0.958", "F -2.036 0.024 -0.331", "F -2.178 -2.202 2.187", "F -3.806 -0.678 1.192", "F -2.252 -2.281 -0.142", "O 0.565 2.874 -0.773", "O -0.500 1.007 -2.431", "O -1.282 -0.001 1.882", "H 0.827 1.681 0.284", "H 2.552 0.030 -2.160", "H 3.467 -1.001 1.550", "H 0.081 0.622 1.266", "H 0.105 2.322 -1.461", "H -0.100 3.506 -0.459", "H -1.115 0.619 -1.780", "H 0.329 0.470 -2.316", "H -1.069 -0.350 2.760", "H 0.264 -2.551 -0.261"], "the products' complex": ["O 0.507 1.005 -1.411", "Ga -0.682 2.000 -0.199", "O 0.009 1.771 1.506", "O -0.620 3.758 -0.727", "O -2.313 1.168 -0.348", "Si -0.155 -2.040 1.484", "F -0.933 -2.822 2.695", "F -0.394 -2.621 -0.047", "F -1.540 -1.063 1.272", "F 1.148 -3.098 1.646", "O -0.703 -1.133 -2.381", "O 2.607 0.029 -0.156", "O 0.826 -0.745 1.764", "H 1.345 0.650 -0.975", "H 0.794 2.315 1.665", "H -0.899 3.866 -1.649", "H 0.044 0.207 -1.816", "H -1.638 -0.920 -2.527", "H -0.701 -1.727 -1.606", "H 2.102 -0.377 0.591", "H 3.020 -0.714 -0.623", "H 0.429 0.172 1.720", "H -2.253 0.316 0.120"], "saddle 6": ["O 1.678 -0.785 -0.113", "Ga 0.311 -1.870 0.816", "O -0.105 -3.294 -0.267", "O 0.994 -2.323 2.454", "O -0.919 -0.488 0.883", "Si -1.329 0.387 -1.788", "F -2.734 -0.321 -1.268", "F -0.771 -1.160 -2.180", "F -1.864 1.826 -1.099", "F -1.670 0.814 -3.331", "O -0.164 1.765 2.110", "O 0.846 3.068 -0.051", "O 0.278 0.820 -1.487", "H 2.320 -1.288 -0.642", "H 0.549 2.651 0.799", "H 1.809 3.142 0.026", "H -0.443 -2.932 -1.103", "H 0.475 1.515 2.794", "H -0.448 0.905 1.691", "H 0.421 1.694 -1.045", "H 1.388 -3.208 2.448", "H 1.191 -0.129 -0.743", "H -1.813 -0.789 1.098"]}, "run_times": ["search by a learned potential (OrbMol-v2) plus a model of solvation, 6 runs (10 to 23 atoms): 97 to 2,654 s each on 16 vCPUs (AMD EPYC, Intel Xeon).", "convergence of saddles, with the descents to their ends, by B3LYP-D4 in C-PCM water, in PySCF, 7 runs (23 atoms): 416 to 787 s each on 8 vCPUs (AMD EPYC, Intel Xeon).", "relaxation of the lowest candidates by B3LYP-D4 in C-PCM water, in PySCF, 7 runs (13 to 23 atoms): 312 to 705 s each on 8 vCPUs (AMD EPYC, Intel Xeon).", "vibrations by B3LYP-D4 in C-PCM water, in PySCF, 13 runs (13 to 23 atoms): 237 to 1,033 s each on 16 vCPUs (AMD EPYC).", "def2-TZVPD single points in PySCF, in four functionals in SMD water, and in ωB97M-V also in C-PCM and a vacuum, 13 runs (23 atoms): 482 to 666 s each on 8 vCPUs (AMD EPYC, Intel Xeon).", "relaxation of the lowest candidates by B3LYP-D4 in C-PCM water, in PySCF, 4 runs (2 to 10 atoms): 12 to 149 s each on 4 vCPUs (AMD EPYC, Intel Xeon).", "vibrations by B3LYP-D4 in C-PCM water, in PySCF, 4 runs (2 to 10 atoms): 7 to 166 s each on 4 vCPUs (AMD EPYC, Intel Xeon).", "search by a learned potential (OrbMol-v2) plus a model of solvation, 3 runs (2 to 10 atoms): 11 to 220 s each on 4 vCPUs (AMD EPYC, Intel Xeon).", "def2-TZVPD single points in PySCF, in four functionals in SMD water, and in ωB97M-V also in C-PCM and a vacuum, 5 runs (2 to 13 atoms): 11 to 319 s each on 4 vCPUs (AMD EPYC, Intel Xeon)."]}